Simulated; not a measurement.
{"formula": "KV2O4(IO3)3", "space_group": "Ima2", "property": "relaxed structure and ground state", "method": {"name": "r²SCAN+D3", "program": "dft", "in_general": "The crystal is relaxed with density functional theory in a plane-wave PAW code, using r²SCAN+D3, with spin. That is r²SCAN, a meta-GGA functional, with the D3(BJ) correction for dispersion forces. DFT starts from a learned potential's guess (PET-MAD or PET-OMat) where that lies near the starting structure, and from the starting structure too where the guess goes far. A few collinear magnetic orders are tried wherever a moment survives, and the relaxation keeps the starting symmetry unless such an order lowers it. All this is at 0 K, for perfectly ordered crystals, without zero-point energy, spin–orbit coupling or a Hubbard U. D3 adds an attraction between pairs of atoms, whose strength goes by their elements and their numbers of neighbours. It is used with Becke–Johnson damping and without its three-body term. D4 has one, but its pair terms differ too, since they depend on charges and have other fitted numbers. In the binding between layers, chains or molecules, that difference outweighed the triples in about half of 38 crystals that we compared. For some elements the pairs' strength can change abruptly with the number of neighbours, which put steps of up to 75 meV per atom in the energies of their measured crystals as we scaled the cells. Such steps turned up with Cr, Mn, Fe, Co, Ni, Ge, Mo, Tc, Ru, Pd, In, Sn, W, Re, Tl and Pb, though seldom with some of them."}, "structure": {"cell": {"a": 13.772, "b": 10.15, "c": 7.986}, "sites": [["K", "4b", 0.25, 0.108, -0.001], ["V", "8c", 0.1288, 0.0178, 0.4597], ["I", "4b", 0.25, 0.7214, 0.2189], ["I", "8c", 0.0105, 0.2477, 0.2237], ["O", "4a", 0, 0, 0.509], ["O", "4b", 0.25, 0.5191, 0.8794], ["O", "4b", 0.25, 0.6531, 0.4256], ["O", "8c", 0.0412, 0.1541, 0.9014], ["O", "8c", 0.0991, 0.1095, 0.2534], ["O", "8c", 0.0975, 0.6607, 0.8013], ["O", "8c", 0.15, 0.6158, 0.1359], ["O", "8c", 0.1531, 0.1444, 0.5747]], "relaxed_in": "r²SCAN+D3", "starting_structure": "a measured one from the Crystallography Open Database", "before_relaxation": {"space_group": "Ima2", "cell": {"a": 14.136, "b": 10.201, "c": 8.064}, "sites": [["K", "4b", 0.25, 0.1102, 0], ["V", "8c", 0.1285, 0.0163, 0.4576], ["I", "4b", 0.25, 0.7178, 0.2138], ["I", "8c", 0.0088, 0.2446, 0.2306], ["O", "4a", 0, 0, 0.5167], ["O", "4b", 0.25, 0.5158, 0.8722], ["O", "4b", 0.25, 0.6489, 0.4195], ["O", "8c", 0.0384, 0.1574, 0.9034], ["O", "8c", 0.0968, 0.111, 0.2551], ["O", "8c", 0.0973, 0.6564, 0.8021], ["O", "8c", 0.1522, 0.6196, 0.1287], ["O", "8c", 0.1542, 0.1411, 0.5747]]}}, "values": {"volume_Å3_per_atom": 14.69, "density_g_per_cm3": 4.34, "formation_energy_eV_per_atom": -1.282, "band_gap_eV": 1.81, "least_direct_gap_eV": 1.81, "magnetic_order": "none"}, "measured": ["Measured at an unlisted temperature: a = 14.136 Å, b = 10.201 Å and c = 8.064 Å (Sun et al., Journal of the American Chemical Society, 2011; COD 4105915). The relaxed volume is 4.0% smaller. In the measured cell, the relaxed fractional coordinates put every atom within 0.08 Å of its measured place."], "notes_on_the_results": {"notes": ["Relaxed KV₂O₄(IO₃)₃: space group Ima2, 38 atoms in the primitive cell, 14.69 Å³ per atom, 4.34 g/cm³", "Neighbours: K has 8 O at 2.71 to 3.30 Å [2 more O at 3.66 Å]. V has 6 O (1 at 1.62, 4 at 1.83 to 1.98 and 1 at 2.25 Å) [VO₆ octahedron, uneven bonds, angles 79 to 100°]. I1 and I2 have 3 O at 1.78 to 1.88 Å [IO₃ trigonal pyramid]. O1 has 2 V at 1.83 Å (155° apart). O2 has 2 V at 1.83 Å (132° apart) and 1 K at 3.30 Å. O3 and O4 have 1 I at 1.78 to 1.79 Å and 1 K at 2.71 to 3.02 Å. O5 has 1 I at 1.88 Å, 1 V at 1.94 Å (I–O–V 127°) and 1 K at 2.91 Å. O6 has 1 I at 1.84 Å and 1 V at 2.25 Å (I–O–V 137°). O7 has 1 I at 1.87 Å and 1 V at 1.98 Å (I–O–V 139°). O8 has 1 V at 1.62 Å and 1 K at 2.91 Å. The shortest V–V distance is 3.34 Å.", "Formation energy: −1.282 eV per atom, from bcc K (space group Im-3m), bcc V (space group Im-3m), solid I₂ (space group Cmce) and O₂ molecules.", "Magnetism: no moments survive from a start with parallel spins.", "Band gap (r²SCAN+D3): 1.81 eV, direct, at the zone-boundary point k = (1, 0, 0). Here k is in the reciprocal axes of the conventional cell."]}, "run_times": {"this_calculation": ["The learned potential PET-OMat, first guess at the structure, which DFT may not use (38 atoms): 9 s on 4 vCPUs (Intel Xeon).", "r²SCAN+D3 single point, 2 runs (38 atoms): 16 s (72 k-points) and 23 s (3×3×3 k-mesh, spin-polarised) on 16 vCPUs (AMD EPYC).", "r²SCAN+D3 relaxation (38 atoms, 3×3×3 k-mesh, 10 steps): 27 s on 16 vCPUs (AMD EPYC).", "r²SCAN+D3 single point with band energies, 2 runs (38 atoms, 3×3×3 k-mesh): 9 s (bands at 4 k-points) and 22 s (bands at 35 k-points) on 16 vCPUs (AMD EPYC).", "s-dftd3, D3 dispersion energies at several volumes (38 atoms): 1 s on 4 vCPUs (Intel Xeon).", "Together these used 27 vCPU-minutes."]}}